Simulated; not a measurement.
{"formula": "La6NiRhIn2", "space_group": "P-1", "property": "orbital make-up of the electronic states", "method": {"name": "r²SCAN, with Löwdin's projections of the states", "program": "our DFT code", "known_error": "In our tests on 61 crystals, our DFT code and VASP agreed within 0.05 eV on a centre and 1 point on a share nine times in ten, but another choice of orbitals often changes a share by 10 to 60% of itself, and typically moves a centre by 0.1 eV, or by 0.3 for an early metal's d and 0.7 for a metal's p."}, "notes": ["Our DFT code projects the states on free atoms' orbitals, made orthogonal by Löwdin's method, and our own script averages over energy, so counts and shares are approximate.", "A shell's centre is the mean energy of the middle 80% of its filled states, over all its element's atoms, and its marks are the means around their 10% and 90% points. Its count includes its share of the bonds, so a formally empty shell has one too.", "Energies are from the Fermi level, and states are counted down to −12 eV, or −17 for La 5d, In 5s and In 5p. A shell may have gaps between its marks, so its centre is a mean and needn't be a level. Weight in a distant band can pull a mark far out, and the centre too.", "Densities of states are of both spins, and are converged to about 5%, except beside narrow peaks and in dips. Those at the Fermi level are averaged over about 0.1 eV, so beside a steep edge they take in its tail.", "The rest of the states lies in shells that aren't named, such as most elements' outer s, or in no orbital, as between the atoms. Most metals' empty p shells aren't projected on, so their neighbours' counts and shares take in part of that weight.", "The d shell of La is wide enough to take in part of the neighbours' states, so its weight in the filled states and at the Fermi level can be too high.", "The f shell of La is empty in the free atom, so its count is mixed in from other states, and its weight in the filled states and at the Fermi level depends much on the projection.", "These states are calculated without spin–orbit coupling, which would split In 5p."], "caution": "The crystal's structure or ground state is in some doubt; see the notes after the results.", "values": {"filled_shells": {"La 5d": {"electrons_per_atom": 2.1, "centre_eV": -1.71, "lower_mark_eV": -3.9, "upper_mark_eV": -0.2}, "La 4f": {"electrons_per_atom": 0.2, "centre_eV": -1.62, "lower_mark_eV": -3.4, "upper_mark_eV": -0.2}, "Ni 3d": {"electrons_per_atom": 8.8, "centre_eV": -2.74, "lower_mark_eV": -3.2, "upper_mark_eV": -2.1}, "Rh 4d": {"electrons_per_atom": 8.2, "centre_eV": -3.32, "lower_mark_eV": -3.6, "upper_mark_eV": -2.4}, "In 5s": {"electrons_per_atom": 1.3, "centre_eV": -5.0, "lower_mark_eV": -5.3, "upper_mark_eV": -4.3}, "In 5p": {"electrons_per_atom": 2.4, "centre_eV": -0.94, "lower_mark_eV": -1.9, "upper_mark_eV": -0.3}}, "states_at_the_fermi_level_per_eV_per_atom": 0.78, "mean_states_per_eV_per_atom_in_ranges_from_the_fermi_level": {"−1.5 to 0 eV": 0.9, "−0.3 to 0 eV": 0.89, "0 to 0.3 eV": 0.77, "0 to 1.5 eV": 1.17}, "shares_at_the_fermi_level_percent": {"La 5d": 62, "In 5p": 15, "La 4f": 8, "Rh 4d": 2, "Ni 3d": 2, "the rest": 11}, "states_at_the_fermi_level_per_eV_per_atom_of_its_element": {"La 5d": 0.8, "La 4f": 0.1, "Ni 3d": 0.12, "Rh 4d": 0.15, "In 5s": 0.012, "In 5p": 0.59}}, "structure": {"cell": {"a": 7.538, "b": 7.685, "c": 7.7, "alpha": 120.98, "beta": 117.1, "gamma": 90.39}, "sites": [["La", "2i", 0.1781, 0.6858, 0.9205], ["La", "2i", 0.2564, 0.1777, 0.5091], ["La", "2i", 0.3087, 0.2521, 0.0768], ["Ni", "1a", 0, 0, 0], ["Rh", "1e", 0.5, 0.5, 0], ["In", "2i", 0.2545, 0.7451, 0.5112]], "relaxed_in": "r²SCAN", "starting_structure": "a calculated one from the Alexandria database"}, "ground_state": {"method": "r²SCAN", "program": "our DFT code", "energy_above_hull_meV_per_atom": 74, "magnetic_order": "none"}, "notes_on_the_results": {"notes": ["Within 1.5 eV of the Fermi level the density of states, per eV and atom and averaged over about 0.1 eV, is highest (1.64) at +1.15 eV. Within 1.5 eV of the Fermi level it is lowest (0.62) at −1.05 eV.", "The remaining notes are on the crystal's structure and ground state.", "The crystal's relaxation moved far from the starting structure."]}, "run_times": {"this_property": ["Our DFT code, r²SCAN single point with density of states (10 atoms, 252 k-points, 1,320-point k-mesh for the density of states): 95 s on 16 vCPUs (AMD EPYC)."]}}